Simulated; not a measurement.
{"formula": "Sr2Cu4BiSb3", "space_group": "P-4m2", "property": "electric field gradients and quadrupole couplings", "method": {"name": "r²SCAN", "program": "dft", "known_error": "In our tests on 74 crystals, 83 quadrupole couplings of various elements lay typically 10% from the measured ones, and within 25% four times in five, though small ones can be far off."}, "notes": ["The gradients are for atoms at rest. Vzz is the tensor's principal value of largest size. A coupling is the size of eQVzz/h, for the isotope's tabulated quadrupole moment Q (Stone, IAEA, INDC(NDS)-0833, 2021, and for Bi arXiv:2503.19488). A site's number counts its element's sites in the structure's order. The gradients are calculated with harder PAW data than usual, which can change the gradients at elements other than Bi by about a tenth.", "Spin–orbit coupling is left out, which can move the gradients at and beside Bi and Sb. In our tests it moved some heavy elements' by next to nothing, and Bi's in Bi₂Se₃ by over half."], "caution": "Some of these results are doubtful; see the notes after them.", "structure": {"cell": {"a": 4.591, "c": 10.899}, "sites": [["Sr", "2g", 0, 0.5, 0.2319], ["Cu", "1a", 0, 0, 0], ["Cu", "1b", 0.5, 0.5, 0], ["Cu", "2g", 0, 0.5, 0.6387], ["Bi", "1c", 0.5, 0.5, 0.5], ["Sb", "1d", 0, 0, 0.5], ["Sb", "2g", 0, 0.5, 0.8727]], "relaxed_in": "r²SCAN", "starting_structure": "a calculated one from the Alexandria database"}, "values": {"sites": {"Sr": {"Vzz_1e21_V_per_m2": 1.94, "asymmetry": 0.09, "isotope": "87Sr", "quadrupole_coupling_size_MHz": 14.3, "highest_NQR_line_MHz": 2.39}, "Cu1": {"Vzz_1e21_V_per_m2": -0.25, "asymmetry": 0.0, "isotope": "63Cu", "quadrupole_coupling_size_MHz": 1.31, "highest_NQR_line_MHz": 0.654}, "Cu2": {"Vzz_1e21_V_per_m2": -0.21, "asymmetry": 0.0, "isotope": "63Cu", "quadrupole_coupling_size_MHz": 1.12, "highest_NQR_line_MHz": 0.561}, "Cu3": {"Vzz_1e21_V_per_m2": -3.13, "asymmetry": 0.13, "isotope": "63Cu", "quadrupole_coupling_size_MHz": 16.6, "highest_NQR_line_MHz": 8.34}, "Bi": {"Vzz_1e21_V_per_m2": -63.8, "asymmetry": 0.0, "Vzz_axis": "along c", "isotope": "209Bi", "quadrupole_coupling_size_MHz": 651, "highest_NQR_line_MHz": 108}, "Sb1": {"Vzz_1e21_V_per_m2": -24.6, "asymmetry": 0.0, "isotope": "121Sb", "quadrupole_coupling_size_MHz": 322, "highest_NQR_line_MHz": 96.7}, "Sb2": {"Vzz_1e21_V_per_m2": null}}}, "ground_state": {"method": "r²SCAN", "program": "dft", "energy_above_hull_meV_per_atom": 37, "magnetic_order": "none"}, "notes_on_the_results": {"notes": ["In 10²¹ V/m², Vzz comes out as −0.57 (asymmetry 0.57) at Sb2. That isn't given as a value, since it changes much with the k-points.", "By Löwdin's projections, Bi's p orbital along the axis of Vzz holds 1.39 electrons, and the two across it 1.05 each on average. These counts move charge from anions to cations, so they compare only between sites with like neighbours, and to about 0.03 electron. In our tests such counts followed large changes of a gradient, but not always those of about 10%.", "At Sr, Cu1, Cu2, Cu3 and Sb1, a coarser mesh of k-points may change the gradient by up to a quarter, or by 0.04 × 10²¹ V/m² where it is small."]}, "run_times": {"this_property": ["r²SCAN single point with electric field gradients (10 atoms, 1,690 k-points, 800 eV cutoff): 1.7 min on 16 vCPUs (AMD EPYC).", "r²SCAN single point with electric field gradients (10 atoms, 784 k-points, 800 eV cutoff): 3.6 min on 4 vCPUs (AMD EPYC).", "r²SCAN single point (10 atoms, 384 k-points): 47 s on 4 vCPUs (AMD EPYC).", "Together these used 45 vCPU-minutes."]}}